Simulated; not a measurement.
{"formula": "Ba2ScO3Cl", "space_group": "P4/nmm", "property": "spin–orbit splittings at the band edges", "method": {"name": "r²SCAN with spin–orbit coupling", "program": "dft", "known_error": "In our tests on 11 semiconductors with no atom heavier than tellurium, r²SCAN's split-off energies were typically 5% under the measured ones (in Carrier and Wei, arXiv:cond-mat/0403409), while its gaps are usually too narrow, and its spin splittings have had only one test against measurement (Sakano et al., arXiv:1205.3005)."}, "notes": ["The bands, and so the gap, were made self-consistent with spin–orbit coupling, with no atom moved.", "The crystal has an inversion, which with time reversal keeps every level twofold, so no band's spins are split.", "The remaining notes are on the crystal's structure and ground state.", "The gap in r²SCAN is typically 20 to 30% too narrow, by our tests."], "values": {"r²SCAN_gap_without_the_coupling_eV": 3.95, "r²SCAN_gap_with_the_coupling_eV": 3.95, "valence_top_at": "A", "conduction_bottom_at": "Γ", "valence_spin_splitting_meV": 0, "valence_spin_splitting_coefficient_α_eV_Å": 0, "conduction_spin_splitting_meV": 0, "conduction_spin_splitting_coefficient_α_eV_Å": 0}, "structure": {"origin_choice": 2, "cell": {"a": 4.201, "c": 14.888}, "sites": [["Ba", "2c", 0.25, 0.25, 0.0962], ["Ba", "2c", 0.25, 0.25, 0.349], ["Sc", "2c", 0.25, 0.25, 0.7874], ["O", "2c", 0.25, 0.25, 0.9195], ["O", "4f", 0.75, 0.25, 0.2333], ["Cl", "2c", 0.25, 0.25, 0.577]], "relaxed_in": "r²SCAN", "starting_structure": "a calculated one from the Open Quantum Materials Database"}, "ground_state": {"method": "r²SCAN", "program": "dft", "energy_above_hull_meV_per_atom": 0, "magnetic_order": "none"}, "notes_on_the_results": {"notes": ["Without the coupling, neither edge is a threefold level that lies clear of the other bands, so no split-off energy is given."]}, "run_times": {"this_property": ["r²SCAN+SOC single point with band energies (14 atoms, 32 k-points, with a search for the band edges over many further k-points): 5 s on 16 vCPUs (AMD EPYC)."]}}